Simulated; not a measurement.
{"formula": "BaMoO3", "space_group": "C222_1", "property": "refractive index and optical absorption", "method": {"name": "r²SCAN+U by independent particles, moved to HSE06's gap, without excitons, local fields, phonons or spin–orbit coupling", "program": "dft", "known_error": "We have no test on magnets, and in our tests on 54 other crystals with direct gaps over 1.2 eV, it missed the refractive index measured below the gap by 3% on average."}, "notes": ["Those differ slightly, which adds to the error of any difference between the runs, and can by itself fail a check.", "In a magnet one shift for all transitions is crude, and those within an ion's own shell, which colour many such crystals, are missing.", "The onsets share the error of HSE06's gap. In our one test on a magnet of a 4d or 5d metal HSE06's gap was about 2 eV wider than the measured one, and in 44 magnetic insulators of 3d metals it missed by 0.7 eV on average.", "The remaining notes are on the crystal's structure and ground state.", "The gap in r²SCAN+U may be too narrow, but a U on Mo or W can also open a gap in a crystal that is really a metal.", "r²SCAN+U can choose the wrong magnetic order, or give one to a crystal that really has none.", "With a U, an order of the d orbitals can distort a crystal far more than it really does."], "caution": "Some of these results are doubtful; see the notes after them.", "values": {"refractive_index_at_long_wavelengths": 2.52, "electronic_permittivity": 6.35, "refractive_index_at_589_nm": 2.35, "refractive_index_at_589_nm_by_polarisation": {"along a": 2.25, "along b": 2.21, "along c": 2.72}, "birefringence_at_long_wavelengths": 0.295, "birefringence_at_589_nm": 0.509, "abbe_number": null, "onset_of_direct_absorption_at_1_per_μm_eV": 1.43, "onset_above_band_gap_eV": 0.13, "onset_of_direct_absorption_at_10_per_μm_eV": 1.73, "direct_absorption_at_589_nm_per_μm": 23, "efficiency_of_an_ideal_solar_cell_0.5_μm_thick_by_direct_absorption_percent": 29.3}, "structure": {"cell": {"a": 5.899, "b": 10.099, "c": 9.685}, "sites": [["Ba", "4a", 0.0025, 0, 0], ["Ba", "4b", 0, 0.6729, 0.25], ["Mo", "8c", 0.0001, 0.3361, 0.3862], ["O", "4a", 0.5036, 0, 0], ["O", "4b", 0, 0.182, 0.25], ["O", "8c", 0.2337, 0.4132, 0.2568], ["O", "8c", 0.247, 0.2509, 0.0056]], "relaxed_in": "r²SCAN+U (U = 2.7 eV on Mo)", "starting_structure": "a calculated one from the Open Quantum Materials Database"}, "ground_state": {"method": "r²SCAN+U", "program": "dft", "energy_above_hull_meV_per_atom": 73, "magnetic_order": "antiferromagnetic"}, "notes_on_the_results": {"notes": ["Every transition is moved up by 0.15 eV, which makes the least direct gap 1.37 eV, as in HSE06. The band gap in HSE06 is 1.30 eV, and without phonons nothing is absorbed between the two.", "The transition across r²SCAN+U's least direct gap is forbidden or nearly so: its Kane energy 2|p|²/m is under 0.01 eV. No transition at that point up to 3.0 eV higher has a mean Kane energy of 1 eV.", "The polarisations' onsets lie close together: their spread, from where one reaches 1 per μm to where all do, is 0.06 eV.", "Up to 8 eV, the mean ε₂, smoothed, has peaks of 5.6 at 2.0 eV, 2.1 at 3.0 eV, 3.2 at 3.8 eV and 6.0 at 6.9 eV.", "Light of 589 nm lies above the direct gap, so the index there is the real part of a complex one, which we haven't tested and which can change fast with the wavelength. The mean index doesn't rise from 656 nm to 486, where it is 2.97 and 2.26, so it has no Abbe number.", "Sunlight (AM1.5G) offers 35.7 mA/cm² above the band gap of 1.30 eV, of which a film 500 nm thick on a mirror, with no reflection at its front, absorbs 31.6 by direct transitions. With only the radiative loss of a perfect absorber with that gap, a film's efficiency would be 29.3%.", "HSE06 can hold up moments and open a false gap in a compound of a 4d or 5d metal that is really a metal, as many ruthenates and molybdates are.", "The remaining notes are on the crystal's structure and ground state.", "The crystal's relaxation began in space group P6_3/mmc with 20 atoms in the primitive cell, and didn't keep that symmetry.", "The crystal lies 73 meV per atom above another structure of this formula, one built by analogy with a form of SrMoO₃, in space group P4/mmm.", "Another structure of this formula, one from the Materials Project in space group P4/mmm, lies 54 meV per atom below the crystal.", "A U works against bonds between atoms of Mo or W, and favours moments in their place: in our tests with r²SCAN, it removed the pairs of MoO₂'s measured structure, and took the real La₂Mo₂O₇ from 9 to 67 meV per atom above the hull. This crystal has such bonds, so its energy above the hull is probably too high. Here such atoms have moments and lie near enough to bond, so those moments, the structure and any gap may be false."]}, "run_times": {"this_property": ["HSE06 single point with band energies (40 atoms, 18 k-points, bands at 8 k-points, spin-polarised): 2.5 min on 32 vCPUs (AMD EPYC).", "PBEsol+U single point, 2 runs (40 atoms, 6 k-points, spin-polarised): 23 to 25 s each on 4 vCPUs (AMD EPYC).", "PBEsol+U search for the lowest filling of the orbitals (40 atoms, 6 k-points, spin-polarised, light settings): 8.5 min on 4 vCPUs (AMD EPYC).", "HSE06 single point with band energies (40 atoms, 18 k-points, bands at 8 k-points, spin-polarised): 13 min on 32 vCPUs (AMD EPYC).", "r²SCAN+U single point with independent-particle optics, 2 runs (40 atoms, 72 k-points, spin-polarised): 4.8 min (1 k-point for the optics, 132 empty bands) and 83 min (202 empty bands) on 16 vCPUs (AMD EPYC).", "Together these used 32 vCPU-hours."]}}